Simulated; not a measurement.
{"formula": "Ba2Pd2Bi", "space_group": "C2/c", "property": "electric field gradients and quadrupole couplings", "method": {"name": "r²SCAN+rVV10", "program": "our DFT code", "known_error": "In our tests on 74 crystals, 83 quadrupole couplings of various elements lay typically 10% from the measured ones, and within 25% four times in five, though small ones can be far off."}, "notes": ["The gradients are for atoms at rest. Vzz is the tensor's principal value of largest size. A coupling is the size of eQVzz/h, for the isotope's tabulated quadrupole moment Q (Stone, IAEA, INDC(NDS)-0833, 2021, and for Bi arXiv:2503.19488). The gradients are calculated with harder PAW data than usual, which can change the gradients at elements other than Bi by about a tenth.", "Spin–orbit coupling is left out, which can move the gradients at and beside Bi. In our tests it moved some heavy elements' by next to nothing, and Bi's in Bi₂Se₃ by over half.", "The gradient at Pd is what is left of large parts that cancel. In our repeats of gradients over 0.3 × 10²¹ V/m² that passed our other checks, our DFT code's and VASP's sizes differed by over a quarter at 3 of 36 sites of Pd and 12 of 55 of Pt."], "caution": "Some of these results are doubtful; see the notes after them.", "structure": {"cell": {"a": 10.621, "b": 6.142, "c": 8.879, "beta": 103.96}, "sites": [["Ba", "8f", 0.1471, 0.1545, 0.1485], ["Pd", "8f", 0.1373, 0.3696, 0.492], ["Bi", "4e", 0, 0.6565, 0.25]], "relaxed_in": "r²SCAN+rVV10", "starting_structure": "a calculated one from the Alexandria database"}, "values": {"sites": {"Ba": {"Vzz_1e21_V_per_m2": 8.5, "asymmetry": 0.72, "isotope": "137Ba", "quadrupole_coupling_size_MHz": 48.5, "highest_NQR_line_MHz": 26.3}, "Pd": {"Vzz_1e21_V_per_m2": 14.8, "asymmetry": 0.43, "isotope": "105Pd", "quadrupole_coupling_size_MHz": 237, "highest_NQR_line_MHz": 68.6}, "Bi": {"Vzz_1e21_V_per_m2": 35.6, "asymmetry": 0.41, "Vzz_axis": "towards a neighbouring Pd", "isotope": "209Bi", "quadrupole_coupling_size_MHz": 363, "highest_NQR_line_MHz": 59.7}}}, "ground_state": {"method": "r²SCAN+rVV10", "program": "our DFT code", "energy_above_hull_meV_per_atom": 90, "magnetic_order": "none"}, "notes_on_the_results": {"notes": ["By Löwdin's projections, Bi's p orbital along the axis of Vzz holds 1.10 electrons, and the two across it 1.22 each on average. These counts move charge from anions to cations, so they compare only between sites with like neighbours, and to about 0.03 electron. In our tests an imbalance of under 0.2 electron followed the gradient poorly.", "At Ba and Pd, a coarser mesh of k-points may change the gradient by up to a quarter, or by 0.04 × 10²¹ V/m² where it is small."]}, "run_times": {"this_property": ["Our DFT code, r²SCAN+rVV10 single point with electric field gradients, 2 runs (10 atoms, 800 eV cutoff): 1.8 min (672 k-points) and 5.1 min (1,568 k-points) on 16 vCPUs (Intel Xeon).", "Our DFT code, r²SCAN+rVV10 single point (10 atoms, 320 k-points): 23 s on 16 vCPUs (Intel Xeon).", "Together these used 1.9 vCPU-hours."]}}